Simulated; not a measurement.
{"film": "amorphous In–Ga oxide (In:Ga = 1:2)", "defect": "an added water molecule", "series": "Water molecules in amorphous In–Ga oxide (In:Ga = 1:2), from site to site", "method": "Plane-wave PAW DFT in our DFT code, at the one k-point (¼, ¼, ¼) and at the film's own fixed lattice. r²SCAN found the structures, with the middle of a smooth cutoff at 330 eV in the searches and then at 540 eV. HSE06, DD-PBE0 and HISS are single points at those structures, at 510 eV. DD-PBE0 has 1/ε∞ = 0.284 of exact exchange, by the film's calculated ε∞, and HISS is a double range-separated hybrid. An even number of electrons was relaxed without spin, and then tested for a lower magnetic state in r²SCAN, but not in the hybrids. \"HSE06, relaxed\" is no single point, but has each structure converged again in HSE06. At each charge DFT relaxed starting structures about the site. Where a first round of those gave a form of the wanted sort, with an even number of electrons, a learned potential proposed more. The lowest form of that sort was taken, which needn't be the lowest in the cell. Where hops were searched, it then settled, step by step, into any lower minimum that it reaches with its charge kept, either over less than 0.2 eV or, if that minimum is no hop away, by a way no higher than its lowest hop. The film wasn't annealed about it. Only the neutral molecule was searched, whole or split into two hydroxyls. For those, each H in turn was also tried on every O within 6 Å of the chosen one, so they needn't be neighbours. The first starts lay within about 3.5 Å of the chosen O, and were followed wherever they relaxed to. No dispersion correction was added, which would lower a molecule's energy in the film. Its turning and rattling are treated as harmonic vibrations, which is crude in a wide void. A formation energy counts from the free molecule at rest. The edges are from a 2×2×2 mesh through Γ. Electrons that spread over more than a quarter of the atoms are the band's, and give no value. Atoms' charges and spins, lengths and harmonic wavenumbers are r²SCAN's, the last with all but the defect's own atoms held. A free energy adds the ideal gases, those atoms' modes and an O₂'s spin states, less the chosen O's three modes for each O of the film that those atoms include or replace, and no other change in the film's vibrations or edges. To see whether the glass itself had relaxed, each of r²SCAN's forms was undone and relaxed, which can miss a gain. A form one hop away wasn't, and may include one. It's the end of a hop that was recorded, and others may end lower. In, Ga and Zn count as bonded to O, F or N within 2.65, 2.35 and 2.5 Å, and to Cl within 0.35 more. Two anions are bonded within 2.1 Å, or 2.3 with Cl. A metal's count of O leaves out an added O₂. Its bond to O is broken or made if it passes that length by 0.15 Å on both sides. Coordinates are in Å from the middle of the defect's anions, or from the O that has most of a lone hole, as are a form's distances to the chosen site and to other forms. The film's change leaves out any atom that is added or taken out, with its bonds.", "film's_making": "The film is modelled by 8 cubic, periodic and stoichiometric cells of 180 atoms, with no surface and no hydrogen of their own. A learned potential cooled each from a melt, at 10 K/ps from 1,900 to 700 K, at no pressure. r²SCAN relaxed the cells to zero pressure, though a cube keeps a shear stress of about 1 GPa, and aged them: it put a vacancy (neutral, and +2) or a proton at each O, or a hydride beside each metal atom, relaxed, undid that and relaxed again, and kept any form that was over 0.04 eV lower with no O–O or metal–metal bond. A wider search can still find lower ones. A sputtered or ALD film isn't made so, and its structure may differ.", "known_errors": "At 30 sites of ten such defects in three compositions, r²SCAN's search was repeated with up to twice the starts and other random shakes. Of their 55 forms, 51 kept their energy within 0.05 eV. The other four differed by 0.3 to 0.5 eV (20 to 35% of r²SCAN's mean gap), two each way, so a search can miss a lower form. In cells four times as large, relaxed again in r²SCAN at the lower cutoff and with no new search, 55 formation energies moved by 0.13 eV, and 39 levels by 0.12 (root mean squares; both about 9% of that gap). Those of charged added O, of two holes and of two trapped electrons moved by up to 0.5. At the same structures, 16 r²SCAN levels differed in VASP by 0.04 eV, and 47 formation energies by 0.08 (root mean squares; 3 and 6% of that gap).", "lab_check": "No energy or level of this defect in an amorphous film was compared with a measurement, so those and their trends with composition are unchecked. In crystals, the enthalpies of making Zn(OH)₂, GaOOH and In(OH)₃ from their metals' oxides and water vapour were compared with measured ones, at 298 K and with r²SCAN's harmonic modes. HSE06's were 20% off (0.14 eV for each H₂O; a root mean square), within our bar of 0.2 eV, DD-PBE0's 19%, HISS's 18% and r²SCAN's 6%. HSE06's changes between metals were off by 97% of the measured changes (0.2 eV), which misses our bar of 50%, mostly as it binds GaOOH's water too weakly. The other hybrids' were about as far off, and r²SCAN's by 25%.", "cell": {"atoms": "In24 Ga48 O108", "side_Å": 13.1, "film's_density_g/cm³": 5.82}, "site": "cell 4, site 116, an O that was chosen beside its cell's widest void", "cell's_gap_eV": {"r²SCAN": 1.86, "HSE06": 2.96, "DD-PBE0": 4.0, "HISS": 3.95, "HSE06, relaxed": 3.01}, "charges": [{"charge": "0", "starting_structures": "181", "it_is": "two hydroxyls", "its_anions": [{"atom": "O", "its_metals_(and_how_many_O_each_has)": "In at 2.20 Å (6 O), In at 2.42 Å (6 O), In at 2.51 Å (6 O)", "Bader_charge_e": -1.25}, {"atom": "O", "its_metals_(and_how_many_O_each_has)": "Ga at 1.94 Å (5 O), Ga at 2.00 Å (6 O)", "Bader_charge_e": -1.28}], "hydrogen": [{"nearest_O_Å": 0.97, "next_O_Å": 2.2, "between_those_O_Å": 2.75, "nearest_O's_metals": "Ga at 1.94 Å (5 O), Ga at 2.00 Å (6 O)", "other_H_Å": 8.014, "Bader_charge_e": 0.61}, {"nearest_O_Å": 0.969, "next_O_Å": 2.11, "between_those_O_Å": 2.69, "nearest_O's_metals": "In at 2.20 Å (6 O), In at 2.42 Å (6 O), In at 2.51 Å (6 O)", "other_H_Å": 8.014, "Bader_charge_e": 0.57}], "from_the_chosen_site_Å": 2.9, "film's_change": {"furthest_move": "O by 1.10 Å", "move_over_0.5_Å": "7 O and 1 In", "bonds_broken": "2 In–O and 2 Ga–O", "bonds_made": "3 In–O and 1 Ga–O"}, "atoms_within_3.5_Å_xyz": "O -0.89 -0.33 0.79; Ga -1.34 0.69 -0.76; In 0.83 -1.51 0.90; O -0.01 0.45 -1.98; O 1.92 -0.51 -0.73; O 0.92 2.11 0.32; Ga 1.59 1.39 -1.39; Ga 0.84 -1.29 -2.26; O 0.18 -2.58 -1.03; In 0.48 1.51 2.29; Ga -2.51 -1.30 0.59; O 1.63 -0.28 2.42; O -1.82 2.34 -0.21; O -2.89 -0.31 -0.96", "its_own_atoms'_wavenumbers_cm⁻¹": [3696, 3656, 896, 827, 686, 626, 473, 397, 381, 274, 248, 218], "formation_energy_eV": {"r²SCAN": -0.45, "HSE06": -0.05, "DD-PBE0": -0.07, "HISS": -0.09, "HSE06, relaxed": -0.13}, "to_add_for_a_free_energy_eV": {"against": "0.01 bar of H₂O"}, "lowest_form_of_the_other_sort": {"it_is": "a whole molecule", "its_anions": [{"atom": "O", "its_metals_(and_how_many_O_each_has)": "In at 2.54 Å (6 O)", "Bader_charge_e": -1.27}], "hydrogen": [{"nearest_O_Å": 0.983, "next_O_Å": 1.87, "between_those_O_Å": 2.85, "nearest_O's_metals": "In at 2.54 Å (6 O)", "other_H_Å": 1.545, "Bader_charge_e": 0.61}, {"nearest_O_Å": 0.985, "next_O_Å": 1.7, "between_those_O_Å": 2.64, "nearest_O's_metals": "In at 2.54 Å (6 O)", "other_H_Å": 1.545, "Bader_charge_e": 0.63}], "from_the_chosen_site_Å": 2.19, "film's_change": {"furthest_move": "O by 0.61 Å", "move_over_0.5_Å": "2 O", "bonds_broken": "1 In–O"}, "its_own_atoms'_wavenumbers_cm⁻¹": [3382, 3329, 1647, 873, 824, 587, 303, 223, 210], "formation_energy_eV": {"r²SCAN": -0.21, "HSE06": 0.1, "DD-PBE0": 0.08, "HISS": 0.01, "HSE06, relaxed": 0.1}, "to_add_for_a_free_energy_eV": {"against": "0.01 bar of H₂O", "100 °C": 0.85}}}], "two_hydroxyls_over_the_whole_molecule_eV": {"r²SCAN": -0.24, "HSE06": -0.15, "DD-PBE0": -0.15, "HISS": -0.1, "HSE06, relaxed": -0.23}, "note_on_the_runs": "A run of rough relaxations has up to four, with the time of all and the steps of the longest.", "run_times": ["rough r²SCAN relaxations of a search, in our DFT code, 49 runs (180 to 183 atoms): 412 to 3,193 s each on 4 vCPUs (AMD EPYC, Intel Xeon).", "relaxations with a learned potential, and not DFT (183 atoms): 7 s on one shared H100.", "r²SCAN relaxation and single point, in our DFT code, 2 runs (183 atoms): 220 s each on 8 vCPUs (AMD EPYC).", "single points in HSE06, DD-PBE0, HISS, with the search for lower states, in our DFT code, 2 runs (183 atoms): 41 to 44 s each on one H100.", "HSE06 relaxation and single point, in our DFT code, 2 runs (183 atoms): 27 s each on one H100.", "r²SCAN force constants by finite differences, in our DFT code, 3 runs (180 to 183 atoms): 229 to 1,030 s each on 8 vCPUs (AMD EPYC).", "the molecule H₂O in each method, with its modes, in our DFT code (3 atoms): 233 s on 8 vCPUs (AMD EPYC).", "rough r²SCAN relaxations of a search, in our DFT code (180 atoms): 8 s on one H200.", "r²SCAN relaxation and single point, in our DFT code (180 atoms): 12 s on one H200.", "single points in HSE06, DD-PBE0, HISS, with the search for lower states, in our DFT code (180 atoms): 38 s on one H200.", "HSE06 relaxation and single point, in our DFT code (180 atoms): 19 s on one H200.", "single points in r²SCAN, HSE06, DD-PBE0, HISS, with the search for lower states, in our DFT code (180 atoms): 125 s on one H200.", "single points in HSE06, with the search for lower states, in our DFT code (180 atoms): 38 s on one H200."]}